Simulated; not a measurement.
{"formula": "NiHfON", "space_group": "P2_1/m", "property": "orbital make-up of the electronic states", "method": {"name": "r²SCAN, with Löwdin's projections of the states", "program": "our DFT code", "known_error": "In our tests on 61 crystals, our DFT code and VASP agreed within 0.05 eV on a centre and 1 point on a share nine times in ten, but another choice of orbitals often changes a share by 10 to 60% of itself, and typically moves a centre by 0.1 eV, or by 0.3 for an early metal's d and 0.7 for a metal's p."}, "notes": ["Our DFT code projects the states on free atoms' orbitals, made orthogonal by Löwdin's method, and our own script averages over energy, so counts and shares are approximate.", "A shell's centre is the mean energy of the middle 80% of its filled states, over all its element's atoms, and its marks are the means around their 10% and 90% points. Its count includes its share of the bonds, so a formally empty shell has one too.", "What a shell has below the lowest energy that is counted, as in the 2s bands of N, O and F, is left out, so its count can be short.", "Energies are from the Fermi level, and states are counted down to −12 eV. A shell may have gaps between its marks, so its centre is a mean and needn't be a level. Weight in a distant band can pull a mark far out, and the centre too.", "Densities of states are of both spins, and are converged to about 5%, except beside narrow peaks and in dips. Those at the Fermi level are averaged over about 0.1 eV, so beside a steep edge they take in its tail.", "The rest of the states lies in shells that aren't named, such as most elements' outer s, or in no orbital, as between the atoms. Most metals' empty p shells aren't projected on, so their neighbours' counts and shares take in part of that weight.", "These states are calculated without spin–orbit coupling, which would split Hf 5d."], "caution": "The crystal's structure or ground state is in some doubt; see the notes after the results.", "values": {"filled_shells": {"Ni 3d": {"electrons_per_atom": 8.7, "centre_eV": -2.02, "lower_mark_eV": -4.5, "upper_mark_eV": -0.6}, "Hf 5d": {"electrons_per_atom": 1.9, "centre_eV": -4.92, "lower_mark_eV": -7.7, "upper_mark_eV": -1.1}, "O 2p": {"electrons_per_atom": 4.8, "centre_eV": -5.3, "lower_mark_eV": -7.7, "upper_mark_eV": -2.6}, "N 2p": {"electrons_per_atom": 4.2, "centre_eV": -4.14, "lower_mark_eV": -6.4, "upper_mark_eV": -1.0}}, "states_at_the_fermi_level_per_eV_per_atom": 0.25, "mean_states_per_eV_per_atom_in_ranges_from_the_fermi_level": {"−1.5 to 0 eV": 0.65, "−0.3 to 0 eV": 0.42, "0 to 0.3 eV": 0.17, "0 to 1.5 eV": 0.19}, "shares_at_the_fermi_level_percent": {"Ni 3d": 61, "N 2p": 21, "Hf 5d": 9, "O 2p": 2, "the rest": 6}, "states_at_the_fermi_level_per_eV_per_atom_of_its_element": {"Ni 3d": 0.61, "Hf 5d": 0.092, "O 2p": 0.024, "N 2p": 0.21}}, "structure": {"cell": {"a": 3.13, "b": 3.428, "c": 7.808, "beta": 90.44}, "sites": [["Ni", "2e", 0.2473, 0.25, 0.0634], ["Hf", "2e", 0.7545, 0.25, 0.6668], ["O", "2e", 0.2504, 0.25, 0.4885], ["N", "2e", 0.7482, 0.25, 0.2065]], "relaxed_in": "r²SCAN", "starting_structure": "a calculated one from the Open Quantum Materials Database"}, "ground_state": {"method": "r²SCAN", "program": "our DFT code", "energy_above_hull_meV_per_atom": 504, "magnetic_order": "antiferromagnetic"}, "notes_on_the_results": {"notes": ["Within 1.5 eV of the Fermi level the density of states, per eV and atom and averaged over about 0.1 eV, is highest (1.18) at the lower end of that range. Within 1.5 eV of the Fermi level it is lowest (0.11) at +1.40 eV.", "The remaining notes are on the crystal's structure and ground state.", "The crystal's structure is within 0.1 Å of space group Pmmn.", "The crystal's relaxation began in space group P4/nmm with 8 atoms in the primitive cell, and didn't keep that symmetry.", "DFT often gives a metal weak moments that the real one lacks, so this one's may not be real.", "Against the structure on which the magnetic orders were first compared, the lowest one's relaxation strains the crystal by up to 4.8% and shifts atoms by up to 0.50 Å."]}, "run_times": {"this_property": ["Our DFT code, r²SCAN single point with density of states (16 atoms, 300 k-points, 1,881-point k-mesh for the density of states, spin-polarised): 1.7 min on 16 vCPUs (AMD EPYC)."]}}